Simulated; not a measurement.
{"series": "CH2CHCH2*, on the clean faces of conductors", "what_changes": "the face", "about": "These values are gathered from the members' own records, and the series may have further members that aren't given here. A pair of members is compared in the methods that have both. The methods disagree on it if two put it in opposite orders, each by more than any stated margin, and it's otherwise too close to tell if one is within that margin. Signs are counted likewise. A percentage is null where the mean size is within the margin. Agreement between methods doesn't show that they're right.", "quantities": [{"quantity": "the energy of 3 CH4(g) → CH2CHCH2* + 3.5 H2(g), in eV", "methods_and_checks": ["Plane-wave PAW DFT. rev-vdW-DF2 made the structures and vibrations, from starts that learned potentials proposed, and r²SCAN+rVV10, optB88-vdW and RPBE are single points on those structures. optB88-vdW is close kin to rev-vdW-DF2, so their agreement shows little, and RPBE has no dispersion, so it binds large fragments too weakly. A star marks what is adsorbed. Each fragment is alone in its cell on a clean face, where a film that grows is crowded and rough. Energies are electronic, with no zero-point energy unless they say so. Against 9 binding energies of H, O and small molecules on Ru, Rh and Ir, derived from measurements, the mean absolute error was 0.33 eV (29% of the mean size) in rev-vdW-DF2, 0.49 (43%) in r²SCAN+rVV10, 0.33 (29%) in optB88-vdW and 0.29 (25%) in RPBE. In rev-vdW-DF2, all of them were too strong. RPBE's error is mostly that of NH₃ and two alkanes, which it binds too weakly or not at all. In rev-vdW-DF2, 7 differences between them of over 0.2 eV (0.61 on average) were 25% off, and 100% had the right sign. So rev-vdW-DF2 missed our pass mark (0.2 eV and 25%, with differences under 50% off and 85% right in sign). Trends between faces are barely tested. No measured case had a halogen, a precursor or a large ligand, or was on Mo or a compound."], "members": [{"member": "Co(0001)", "rev-vdW-DF2": 1.89, "r²SCAN+rVV10": 1.91, "optB88-vdW": 2.03, "RPBE": 3.33}, {"member": "CoAl(110)", "rev-vdW-DF2": 1.96, "r²SCAN+rVV10": 2.15, "optB88-vdW": 2.03, "RPBE": 3.09}, {"member": "CoSi(100)", "rev-vdW-DF2": 1.83, "r²SCAN+rVV10": 2.02, "optB88-vdW": 1.83, "RPBE": 2.9}, {"member": "CoSi₂(110)", "rev-vdW-DF2": 2.15, "r²SCAN+rVV10": 2.26, "optB88-vdW": 2.17, "RPBE": 3.19}, {"member": "CoSi₂(111)", "rev-vdW-DF2": 2.45, "r²SCAN+rVV10": 2.48, "optB88-vdW": 2.53, "RPBE": 3.5}, {"member": "Cu(111)", "rev-vdW-DF2": 2.94, "r²SCAN+rVV10": 3.03, "optB88-vdW": 2.89, "RPBE": 4.04}, {"member": "Ir(100)", "rev-vdW-DF2": 1.23, "r²SCAN+rVV10": 1.33, "optB88-vdW": 1.27, "RPBE": 2.48}, {"member": "Ir(111)", "rev-vdW-DF2": 1.6, "r²SCAN+rVV10": 1.66, "optB88-vdW": 1.64, "RPBE": 2.87}, {"member": "Ir(211)", "rev-vdW-DF2": 0.79, "r²SCAN+rVV10": 0.83, "optB88-vdW": 0.83, "RPBE": 1.87}, {"member": "IrAl(110)", "rev-vdW-DF2": 1.93, "r²SCAN+rVV10": 2.1, "optB88-vdW": 2.01, "RPBE": 3.01}, {"member": "IrSi(011)", "rev-vdW-DF2": 1.86, "r²SCAN+rVV10": 1.91, "optB88-vdW": 1.93, "RPBE": 2.93}, {"member": "MnP-type RhSi(011)", "rev-vdW-DF2": 2.16, "r²SCAN+rVV10": 2.38, "optB88-vdW": 2.11, "RPBE": 3.05}, {"member": "Mo(110)", "rev-vdW-DF2": 1.11, "r²SCAN+rVV10": 1.22, "optB88-vdW": 1.24, "RPBE": 2.42}, {"member": "Mo(111)", "rev-vdW-DF2": 1.6, "r²SCAN+rVV10": 1.73, "optB88-vdW": 1.6, "RPBE": 2.69}, {"member": "Mo(321)", "rev-vdW-DF2": 1.03, "r²SCAN+rVV10": 1.12, "optB88-vdW": 1.06, "RPBE": 2.05}, {"member": "NiAl(100)", "rev-vdW-DF2": 1.32, "r²SCAN+rVV10": 1.59, "optB88-vdW": 1.21, "RPBE": 2.3}, {"member": "NiAl(110)", "rev-vdW-DF2": 2.89, "r²SCAN+rVV10": 3.13, "optB88-vdW": 2.88, "RPBE": 3.93}, {"member": "NiSi(010)", "rev-vdW-DF2": 1.59, "r²SCAN+rVV10": 1.55, "optB88-vdW": 1.62, "RPBE": 2.73}, {"member": "NiSi(111)", "rev-vdW-DF2": 1.17, "r²SCAN+rVV10": 1.22, "optB88-vdW": 1.16, "RPBE": 2.25}, {"member": "NiSi₂(111)", "rev-vdW-DF2": 2.2, "r²SCAN+rVV10": 2.42, "optB88-vdW": 2.13, "RPBE": 3.16}, {"member": "Ni₂Al₃(10-11)", "rev-vdW-DF2": 1.6, "r²SCAN+rVV10": 1.92, "optB88-vdW": 1.49, "RPBE": 2.49}, {"member": "Pt(111)", "rev-vdW-DF2": 1.63, "r²SCAN+rVV10": 1.69, "optB88-vdW": 1.66, "RPBE": 2.93}, {"member": "PtSi(011)", "rev-vdW-DF2": 1.71, "r²SCAN+rVV10": 1.74, "optB88-vdW": 1.76, "RPBE": 2.68}, {"member": "Ru(0001)", "rev-vdW-DF2": 1.61, "r²SCAN+rVV10": 1.69, "optB88-vdW": 1.79, "RPBE": 3.05}, {"member": "TiN(100)", "rev-vdW-DF2": 2.48, "r²SCAN+rVV10": 2.61, "optB88-vdW": 2.32, "RPBE": 3.47}, {"member": "δ-Ni₂Si(100)", "rev-vdW-DF2": 1.94, "r²SCAN+rVV10": 2.17, "optB88-vdW": 1.95, "RPBE": 2.94}, {"member": "θ-CuAl₂(001)", "rev-vdW-DF2": 2.07, "r²SCAN+rVV10": 2.3, "optB88-vdW": 1.95, "RPBE": 2.97}, {"member": "θ-CuAl₂(101)", "note": "It moves an atom of the slab by 0.8 Å, so it doesn't simply lie on the face as that was cut.", "rev-vdW-DF2": 2.65, "r²SCAN+rVV10": 2.86, "optB88-vdW": 2.6, "RPBE": 3.56}], "agreement": {"margin": 0.05, "all methods but RPBE": {"on_each_member's_sign": {"agree": 28, "disagree": 0}, "on_each_pair's_order": {"agree": 329, "disagree": 17, "too_close_to_tell": 32}}, "all methods": {"on_each_member's_sign": {"agree": 28, "disagree": 0}, "on_each_pair's_order": {"agree": 309, "disagree": 32, "too_close_to_tell": 37}}, "r²SCAN+rVV10 against rev-vdW-DF2": {"on_each_member's_sign": {"agree": 28, "disagree": 0}, "on_each_pair's_order": {"agree": 341, "disagree": 2, "too_close_to_tell": 35}, "mean_difference": 0.13, "mean_absolute_difference_as_percent_of_the_mean_size": 7.2, "mean_absolute_difference_in_changes_between_members_as_percent_of_their_mean_size": 16.8}, "optB88-vdW against rev-vdW-DF2": {"on_each_member's_sign": {"agree": 28, "disagree": 0}, "on_each_pair's_order": {"agree": 337, "disagree": 5, "too_close_to_tell": 36}, "mean_difference": 0.0107, "mean_absolute_difference_as_percent_of_the_mean_size": 3.5, "mean_absolute_difference_in_changes_between_members_as_percent_of_their_mean_size": 14.8}, "RPBE against rev-vdW-DF2": {"on_each_member's_sign": {"agree": 28, "disagree": 0}, "on_each_pair's_order": {"agree": 316, "disagree": 16, "too_close_to_tell": 46}, "mean_difference": 1.09, "mean_absolute_difference_as_percent_of_the_mean_size": 59.3, "mean_absolute_difference_in_changes_between_members_as_percent_of_their_mean_size": 27.1}}}]}